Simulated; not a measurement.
{"formula": "Sr2TaN3", "space_group": "Cmc2_1", "property": "second-order optical susceptibility", "method": {"name": "r²SCAN perturbation theory to third order, for the electrons at low frequency with the ions held", "program": "The DFT code, with our own scripts for the figures over directions", "known_error": "In our tests on 17 crystals with gaps over 1.5 eV in r²SCAN, a main entry was typically 15% from the one measured with infrared light and at worst 3 times it, in NaNO₂, and small entries were far rougher."}, "notes": ["The response has local fields but no excitons, and keeps r²SCAN's own gap, which is about 2.7 eV on its k-mesh, though a mesh can miss the band edges.", "d is half of χ⁽²⁾, in Voigt's notation with x, y and z along a, b and c. Symmetry, and Kleinman's at low frequency, gives the entries that aren't listed, and all change sign in the inverted crystal.", "A powder's d is Kurtz and Perry's root mean square over orientations, which ignores phase matching. The largest d is a size, without its sign.", "The values leave out spin–orbit coupling.", "The remaining notes are on the crystal's structure and ground state.", "The gap in r²SCAN is typically 20 to 30% too narrow, by our tests."], "values": {"powder_d_pm_per_V": 5.16, "largest_d_with_pump_and_harmonic_polarised_alike_pm_per_V": 11.1, "light_polarised_for_that_d": "along c", "d_pm_per_V": {"d33": -11.1, "d32": 5.12, "d31": 2.04}, "refractive_indices_for_light_polarised": {"along a": 2.21, "along b": 2.198, "along c": 2.216}, "miller_ratio_pm_per_V": 0.089}, "structure": {"cell": {"a": 11.783, "b": 6.869, "c": 5.579}, "sites": [["Sr", "8b", 0.1612, 0.1703, 0], ["Ta", "4a", 0, 0.345, 0.4732], ["N", "4a", 0, 0.3933, 0.1271], ["N", "8b", 0.1366, 0.198, 0.5318]], "relaxed_in": "r²SCAN", "starting_structure": "a guess, made by putting other elements into another crystal's structure, and relaxing or resizing it with learned potentials"}, "ground_state": {"method": "r²SCAN", "program": "dft", "energy_above_hull_meV_per_atom": 0, "magnetic_order": "none"}, "notes_on_the_results": {"notes": ["Miller's ratio is the powder's d over the cube of the mean linear susceptibility. The run bounds its own numerical error at 0.02 pm/V in an entry of d."]}, "run_times": {"this_property": ["r²SCAN DFPT Raman tensors and χ⁽²⁾ with their ground state (12 atoms, 4×4×4 k-mesh, further k-points of its own for the field's response): 61 s on 16 vCPUs (AMD EPYC)."]}}